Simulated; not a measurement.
{"formula": "La2NiAg2", "space_group": "C2/m", "property": "Bader charges", "method": {"name": "r²SCAN, with Bader's analysis of the density", "program": "our DFT code", "known_error": "In our tests on over 100 crystals, our DFT code's and VASP's mean charges of an element differed by 0.01 e in the median, and by about 0.3 e at most, in perchlorates, where our DFT code's match a calculation with all the electrons."}, "notes": ["Sites are numbered by element in the order of the structure's list, and are given only where an element's atoms differ by 0.05 e or more.", "A Bader charge is not an oxidation state: in a salt it's usually smaller, and in an alloy it also counts how the atoms share the space.", "Our own script averages the atoms' charges, and gives any maximum of the density on a bond between two like atoms of a non-metal or metalloid to those atoms.", "Electrons between the atoms, as in an electride, count as an atom's unless the density has a maximum there."], "structure": {"cell": {"a": 11.395, "b": 3.991, "c": 12.02, "beta": 115.03}, "sites": [["La", "4i", 0.0612, 0, 0.3562], ["La", "4i", 0.2002, 0, 0.1226], ["Ni", "4i", 0.2839, 0, 0.6978], ["Ag", "4i", 0.369, 0, 0.4164], ["Ag", "4i", 0.4786, 0, 0.1139]], "relaxed_in": "r²SCAN", "starting_structure": "a calculated one from the Alexandria database"}, "values": {"mean_charges_e": {"La": 1.36, "Ni": -0.81, "Ag": -0.95}, "charges_of_unlike_sites_e": {"La1": 1.42, "La2": 1.3, "Ag1": -0.81, "Ag2": -1.09}, "mean_basin_volumes_Å3": {"La": 24.6, "Ni": 19.7, "Ag": 27.5}}, "ground_state": {"method": "r²SCAN", "program": "our DFT code", "energy_above_hull_meV_per_atom": 37, "magnetic_order": "none"}, "run_times": {"this_property": ["Our DFT code, r²SCAN single point with Bader charges (10 atoms, 432 k-points): 23 s on 16 vCPUs (AMD EPYC)."]}}